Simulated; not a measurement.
{"formula": "Na3Pb2NpS6", "space_group": "C2/m", "property": "relaxed structure and formation energy", "method": {"name": "r²SCAN", "program": "dft", "known_error": "On compounds of Pa to Cm in our tests, with or without rVV10, it missed over 50 measured formation enthalpies by 0.07 to 0.08 eV per atom and 147 volumes by 2.2% on average."}, "notes": ["A learned potential took the relaxation's first steps, and DFT finished it. No distortion of lower symmetry was looked for, except any that an order of spins or orbitals brings, so the crystal may be unstable against one.", "The values with spin–orbit coupling rest on a further run, with no atom moved and the spins started along c. All the others leave it out. With Pa to Cm we haven't tested the coupling's effect on the formation energy against measurement, and it can differ much between functionals and between programs.", "The hull is built from a list of measured and predicted phases of these elements, in the same method. Most of those were relaxed by a learned potential and then loosely by DFT, which in a few left the potential's cell as it was.", "In our tests the cohesive energies of Th to Cm missed by up to 1 eV per atom.", "Without spin–orbit coupling, which lowers free atoms of Tl, Pb, Bi and Po, the cohesive energy is too high.", "A label such as Na1 counts that element's sites, in the structure's order.", "The formation energy is relative to bcc Na, fcc Pb, α-Np and orthorhombic S₈.", "Our list of phases has no other structure of this formula, so none was compared.", "A partly filled 5f shell has several states in r²SCAN, and a calculation can end in one that is up to 0.1 eV per atom above the lowest, with another gap and another ranking of the magnetic orders.", "The moments on neptunium are the spins alone, without the orbital moment, which opposes the spin and is usually as large or larger. The real moments on neptunium, and their order, may be quite different, or they may vanish.", "Neptunium has no stable isotope, so this crystal is radioactive.", "With spin–orbit coupling a gap in r²SCAN is usually too narrow, so it needn't be nearer the real one than the gap without.", "r²SCAN can choose the wrong magnetic order, or give one to a crystal that really has none."], "values": {"formation_energy_eV_per_atom": -1.246, "energy_above_hull_meV_per_atom": 17, "cohesive_energy_eV_per_atom": 3.83, "band_gap_eV": 0.7, "gap_is_direct": false, "least_direct_gap_eV": 0.79, "density_g_per_cm3": 5.21, "volume_Å3_per_atom": 24.25, "magnetic_order": "antiferromagnetic", "kind_of_order_is_decided_in_this_method": true, "net_moment_μB_per_formula_unit": 0.0, "formation_energy_with_spin_orbit_eV_per_atom": -1.208, "band_gap_with_spin_orbit_eV": 0.59, "dimensions_of_bonding": 3, "is_polar": false, "nearest_neighbours_Å": {"Np–S": 2.6, "Na–S": 2.85, "Pb–S": 2.93}, "neighbours": {"Na1": "6 S (4 at 2.85 and 2 at 3.20 Å) [NaS₆ octahedron, uneven bonds, angles 82 to 98°]", "Na2": "6 S (2 at 2.88, 2 at 2.94 and 2 at 3.07 Å) [NaS₆ octahedron, angles 80 to 94°]", "Pb": "6 S (2 at 2.93, 2 at 2.94 and 2 at 2.95 Å) [PbS₆ octahedron, angles 78 to 96°]", "Np": "6 S (2 at 2.60 and 4 at 2.67 Å) [NpS₆ octahedron]", "S1": "1 Np at 2.60 Å, 3 Na (2 at 2.94 and 1 at 3.20 Å) and 2 Pb at 2.95 Å", "S2": "1 Np at 2.67 Å, 3 Na (1 at 2.85, 1 at 2.88 and 1 at 3.07 Å) and 2 Pb at 2.93 and 2.94 Å"}, "shortest_distances_of_other_pairs_Å": {"Na–Pb": 3.99}, "lowest_mixture_of_other_formulas": [{"formula": "Na2NpS3", "space_group": "C2/m", "share_of_atoms": 0.5, "formation_energy_eV_per_atom": -1.746, "structure_is_by_analogy": true}, {"formula": "PbS", "space_group": "Fm-3m", "share_of_atoms": 0.333, "formation_energy_eV_per_atom": -0.666, "structure_is_from": "the Materials Project"}, {"formula": "Na2S2", "space_group": "P6_3/mmc", "share_of_atoms": 0.167, "formation_energy_eV_per_atom": -1.007, "structure_is_from": "the Materials Project"}], "energy_above_that_mixture_meV_per_atom": 17}, "structure": {"cell": {"a": 7.198, "b": 12.407, "c": 6.94, "beta": 110.13}, "sites": [["Na", "2a", 0, 0, 0], ["Na", "4g", 0, 0.3277, 0], ["Pb", "4h", 0, 0.1688, 0.5], ["Np", "2d", 0, 0.5, 0.5], ["S", "4i", 0.2783, 0, 0.7268], ["S", "8j", 0.2322, 0.3486, 0.7376]], "relaxed_in": "r²SCAN", "before_relaxation": {"source": "a calculated one from the Alexandria database", "space_group": "C2/m", "cell": {"a": 7.203, "b": 12.477, "c": 7.014, "beta": 110.34}, "sites": [["Na", "2a", 0, 0, 0], ["Na", "4g", 0, 0.3291, 0], ["Pb", "4h", 0, 0.1665, 0.5], ["Np", "2d", 0, 0.5, 0.5], ["S", "4i", 0.2781, 0, 0.7275], ["S", "8j", 0.2288, 0.3495, 0.7341]]}}, "notes_on_the_results": {"notes": ["Through its 6 S, each Na shares edges with 6 Na, 4 Pb and 2 Np, and corners with 4 Pb and 2 Np. Through its 6 S, Pb shares edges with 6 Na, 3 Pb and 3 Np, and corners with 6 Na. Through its 6 S, Np shares edges with 6 Na and 6 Pb, and corners with 6 Na.", "Its gap is called direct or indirect in the zone of the magnetic cell, which is twice as large as the crystal's primitive cell and folds its bands. r²SCAN puts the filled 5f levels of neptunium too high and the empty ones too low, so the real gap may be much wider than r²SCAN's.", "Spin–orbit coupling changes the gap by at most a third, and on average narrows the direct gaps by under a third of the least one, so the bands are taken not to be inverted by it."]}, "run_times": {"relaxation_and_ground_state": ["The learned potential PET-OMat, first guess at the structure, which DFT may not use (12 atoms): 13 s on 4 vCPUs (Intel Xeon).", "r²SCAN single point, 2 runs (12 atoms): 19 s (80 k-points, light settings) and 52 s (36 k-points, spin-polarised) on 4 vCPUs (AMD EPYC).", "r²SCAN single point, 13 runs (spin-polarised): from 21 s (12 atoms, 80 k-points, light settings) to 2.0 min (24 atoms, 90 k-points) on 16 vCPUs (AMD EPYC), summing to 9.3 min.", "r²SCAN relaxation (12 atoms, 80 k-points, spin-polarised, 7 steps): 1.8 min on 16 vCPUs (AMD EPYC).", "r²SCAN single point with band energies, 3 runs (24 atoms, spin-polarised): from 70 s (18 k-points, bands at 12 k-points) to 4.3 min (90 k-points, bands at 146 k-points) on 16 vCPUs (AMD EPYC), summing to 8.9 min.", "r²SCAN+SOC single point with band energies, 2 runs (24 atoms, 18 k-points): 9.5 min (bands at 12 k-points) and 54 min (with a search for the band edges over many further k-points) on 16 vCPUs (AMD EPYC).", "Together these used 22 vCPU-hours."]}}